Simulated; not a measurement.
{"formula": "CuCrTiS4", "space_group": "Ima2", "property": "Bader charges", "method": {"name": "r²SCAN, with Bader's analysis of the density", "program": "our DFT code", "known_error": "In our tests on over 100 crystals, our DFT code's and VASP's mean charges of an element differed by 0.01 e in the median, and by about 0.3 e at most, in perchlorates, where our DFT code's match a calculation with all the electrons."}, "notes": ["A Bader charge is not an oxidation state: in a salt it's usually smaller, and in an alloy it also counts how the atoms share the space.", "Our own script averages the atoms' charges, and gives any maximum of the density on a bond between two like atoms of a non-metal or metalloid to those atoms.", "Electrons between the atoms, as in an electride, count as an atom's unless the density has a maximum there.", "The remaining notes are on the crystal's structure and ground state.", "r²SCAN can give a metal moments that are too large, or that the real one lacks, and can choose the wrong order."], "caution": "The crystal's structure or ground state is in some doubt; see the notes after the results.", "structure": {"cell": {"a": 7.097, "b": 9.894, "c": 6.975}, "sites": [["Cu", "4b", 0.25, 0.1247, 0], ["Cr", "4a", 0, 0, 0.4995], ["Ti", "4b", 0.25, 0.7493, 0.2471], ["S", "4b", 0.25, 0.5047, 0.2339], ["S", "4b", 0.25, 0.5052, 0.7655], ["S", "8c", 0.0103, 0.7444, 0.9993]], "relaxed_in": "r²SCAN", "starting_structure": "a calculated one from the Alexandria database"}, "values": {"mean_charges_e": {"Cu": 0.62, "Cr": 1.4, "Ti": 1.86, "S": -0.97}, "mean_basin_volumes_Å3": {"Cu": 13.4, "Cr": 9.7, "Ti": 8.9, "S": 22.6}}, "ground_state": {"method": "r²SCAN", "program": "our DFT code", "energy_above_hull_meV_per_atom": 0, "magnetic_order": "antiferromagnetic"}, "notes_on_the_results": {"notes": ["The remaining notes are on the crystal's structure and ground state.", "The crystal's structure is within 0.1 Å of space group Imma.", "The ground state's bands, in r²SCAN, touch or overlap only slightly, and that functional can close a real gap."]}, "run_times": {"this_property": ["Our DFT code, r²SCAN single point with Bader charges (28 atoms, 192 k-points, spin-polarised): 2.9 min on 16 vCPUs (AMD EPYC)."]}}